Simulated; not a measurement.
{"formula": "Ag2GaSbTe4", "space_group": "Fmm2", "property": "surface energy and work function", "of": {"face": "(1 1 1)", "terminations": ["half a plane of Sb, with Te at 0.45 Å beneath it as cut", "half a plane of Sb, with Te at 1.14 Å beneath it as cut"]}, "method": {"name": "r²SCAN+rVV10 on a slab", "program": "dft"}, "notes": ["The cut leaves half of one plane on each side, and a face that ends in a whole plane can have very different values.", "The cut breaks 4.5 Ag–Te (2.78 to 2.80 Å) and 4.5 Sb–Te (2.89 to 2.97 Å) bonds per nm², for the two new faces together.", "The slab's two sides differ, so its energy and stress are their means, and any pair of numbers is in the order of the terminations.", "The slab is bare and stoichiometric. A learned potential (PET-OMat) chose its cut and starting positions, from which r²SCAN+rVV10 relaxed it, with its middle held.", "The values leave out spin–orbit coupling.", "The remaining notes are on the crystal's structure and ground state.", "r²SCAN+rVV10 puts Cu's and Ag's filled d levels too high, so such a compound's gap is typically 0.6 to 1.1 eV too narrow, and can close."], "caution": "Some of these results are doubtful; see the notes after them.", "values": {"mean_surface_energy_J_per_m2": null, "work_function_eV": null}, "structure": {"cell": {"a": 8.51, "b": 10.131, "c": 11.717}, "sites": [["Ag", "8b", 0.25, 0.25, 0], ["Ga", "4a", 0, 0, 0.2384], ["Sb", "4a", 0, 0, 0.7705], ["Te", "8c", 0, 0.221, 0.3489], ["Te", "8d", 0.2521, 0, 0.1025]], "relaxed_in": "r²SCAN+rVV10", "starting_structure": "a calculated one from the Alexandria database", "slab": {"atoms": 48, "thickness_A": 17.1, "surface_cell": {"a": 6.62, "b": 13.46, "gamma": 85.1}}}, "ground_state": {"method": "r²SCAN+rVV10", "program": "dft", "energy_above_hull_meV_per_atom": 99, "magnetic_order": "none"}, "notes_on_the_results": {"notes": ["More than 3.5 Å below the face, neighbouring atoms move 0.7 Å against each other as the slab relaxes, so it may no longer be a piece of this crystal. So its figures are unreliable, and none is given as a value."], "on_the_method": {"known_error": "None applies, since it gives no value."}}, "run_times": {"this_property": ["The learned potential PET-OMat, first guess at the structure, which DFT may not use (8 atoms): 8 s on 4 vCPUs (Intel Xeon).", "The learned potential PET-OMat, screening and relaxations of candidate slabs, 3 runs (at most 112 atoms): from 62 s (1 face) to 3.8 min (13 faces) on 16 vCPUs, summing to 7.0 min.", "r²SCAN+rVV10 relaxation in a fixed cell, 5 runs (cell with vacuum): from 68 s (24 atoms, 30 k-points, 10 steps) to 7.0 min (48 atoms, 18 k-points, 11 steps) on 16 vCPUs, summing to 16 min.", "r²SCAN+rVV10 single point, 9 runs: from 39 s (8 atoms, 972 k-points) to 4.1 min (40 atoms, 36 k-points, cell with vacuum) on 16 vCPUs, summing to 21 min.", "r²SCAN+rVV10 single point with band energies, 2 runs (cell with vacuum): 2.5 min (40 atoms, 36 k-points, bands at 17 k-points) and 2.8 min (24 atoms, 81 k-points, bands at 20 k-points) on 16 vCPUs.", "Together these used 13 vCPU-hours.", "These runs were for 5 cuts of its faces together."]}}